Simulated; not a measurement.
{"formula": "AlTi4N3", "space_group": "P6_3/mmc", "property": "Seebeck coefficient against doping and temperature", "of": {"carriers": "electrons"}, "method": {"name": "Boltzmann equation at a constant relaxation time, on r²SCAN's bands with spin–orbit coupling", "program": "The DFT code and BoltzTraP2 26.3.1", "known_error": "In our tests on six undoped semimetals at 300 K, it had the wrong sign in four, and missed the measured coefficients by 9 to 177 μV/K. Our only test on a doped crystal whose bands overlap by over 0.1 eV in r²SCAN was Cu₃SbSe₄, which is really a semiconductor, and there it missed measured coefficients by up to 340 μV/K. Our checks add no k-points between the lines that a note describes, so a value can occasionally be off by several times what they show, above all where many bands cross near an edge, as in a supercell."}, "notes": ["Each mass is that of one parabolic band with as many electrons and the same conductivity or Seebeck coefficient. Those are of the electrons alone, and count the undoped crystal's own among them.", "The values without an axis are for grains of all orientations side by side.", "While one sign of carrier conducts, the coefficient depends on how the relaxation time changes with energy, and not on its length. The second set of values has scattering in proportion to the density of states, which in doped crystals missed measurements by more, nearly always falling short, and sometimes had the wrong sign. Among undoped semimetals it had the measured sign in CoSi, NbP, NbAs and TaAs, but on r²SCAN's bands not in Fe₂VAl.", "Doping only moves the Fermi level in the static crystal's bands, which is crude at 10²¹ per cm³. Phonon drag and polarons are left out, and whether the crystal can be so doped or so heated isn't calculated."], "caution": "Some of these results are doubtful; see the notes after them.", "values": {"net_doping_per_cm3": [1e+18, 1e+19, 1e+20, 1e+21], "seebeck_coefficient_microvolt_per_K": {"300 K": [-8, -8, -12, -41], "600 K": [-31, -31, -34, -56], "900 K": [-43, -43, -45, -60]}, "seebeck_coefficient_with_scattering_by_density_of_states_microvolt_per_K": {"300 K": [-27, -26, -26, -15], "600 K": [-31, -31, -30, -18], "900 K": [-28, -28, -28, -20]}, "seebeck_coefficient_by_axis_microvolt_per_K": {"a": {"300 K": [-15, -16, -21, -52], "600 K": [-46, -46, -49, -71], "900 K": [-58, -58, -60, -74]}, "c": {"300 K": [6, 5, 4, -14], "600 K": [-1, -1, -3, -19], "900 K": [-9, -9, -10, -21]}}, "conductivity_over_relaxation_time_1e18_per_ohm_m_s": {"300 K": [56, 56, 56, 76], "600 K": [66, 66, 67, 82], "900 K": [76, 77, 77, 88]}, "conductivity_over_relaxation_time_by_axis_1e18_per_ohm_m_s": {"a": {"300 K": [53, 53, 54, 82], "600 K": [66, 66, 67, 88], "900 K": [79, 79, 81, 96]}, "c": {"300 K": [62, 62, 61, 65], "600 K": [66, 66, 66, 69], "900 K": [71, 71, 71, 73]}}, "undoped_seebeck_coefficient_microvolt_per_K": {"300 K": -8, "600 K": -31, "900 K": -43}, "undoped_seebeck_coefficient_with_scattering_by_density_of_states_microvolt_per_K": {"300 K": -27, "600 K": -31, "900 K": -28}, "undoped_seebeck_coefficient_by_axis_microvolt_per_K": {"a": {"300 K": -15, "600 K": -46, "900 K": -58}, "c": {"300 K": 6, "600 K": -1, "900 K": -9}}, "undoped_conductivity_over_relaxation_time_1e18_per_ohm_m_s": {"300 K": 56, "600 K": 66, "900 K": 76}, "undoped_conductivity_over_relaxation_time_by_axis_1e18_per_ohm_m_s": {"a": {"300 K": 53, "600 K": 66, "900 K": 79}, "c": {"300 K": 62, "600 K": 66, "900 K": 71}}, "undoped_carriers_of_each_sign_per_cm3": {"300 K": 4.2e+20, "600 K": 6.2e+20, "900 K": 9.4e+20}, "fermi_level_above_the_conduction_band_bottom_eV": {"300 K": [0.21, 0.21, 0.22, 0.29], "600 K": [0.21, 0.21, 0.22, 0.28], "900 K": [0.21, 0.21, 0.22, 0.27]}, "conductivity_mass_in_electron_masses": {"300 K": [0.36, 0.36, 0.36, 0.42], "600 K": [0.42, 0.42, 0.43, 0.5], "900 K": [0.54, 0.54, 0.55, 0.61]}, "seebeck_mass_in_electron_masses": {"300 K": [1.3, 1.3, 1.4, 2.0], "600 K": [1.7, 1.7, 1.7, 2.0], "900 K": [1.8, 1.8, 1.9, 2.0]}, "highest_power_factor_over_relaxation_time_1e10_W_per_m_K2_s": {"300 K": 13, "600 K": 26, "900 K": 32}, "doping_at_that_power_factor_per_cm3": {"300 K": 1e+21, "600 K": 1e+21, "900 K": 1e+21}, "seebeck_coefficient_at_that_power_factor_microvolt_per_K": {"300 K": -41, "600 K": -56, "900 K": -60}, "overlap_of_these_bands_eV": 0.35}, "structure": {"cell": {"a": 2.98, "c": 23.405}, "sites": [["Al", "2c", "1/3", "2/3", 0.25], ["Ti", "4e", 0, 0, 0.1544], ["Ti", "4f", "1/3", "2/3", 0.0539], ["N", "2a", 0, 0, 0], ["N", "4f", "1/3", "2/3", 0.6052]], "relaxed_in": "r²SCAN", "starting_structure": "a measured one from the Crystallography Open Database"}, "ground_state": {"method": "r²SCAN", "program": "dft", "energy_above_hull_meV_per_atom": 0, "magnetic_order": "none"}, "notes_on_the_results": {"notes": ["The undoped crystal's own electrons and holes change the coefficient by 10 μV/K or more up to 10²¹ per cm³ at 300 K, up to 10²¹ at 600 K and up to 10²¹ at 900 K, and the second set's often at heavier doping and lower temperature too. Those values hang on the overlap, and on giving electrons and holes the same relaxation time. r²SCAN can close a real gap. HSE06 gives these bands no gap.", "The bands have an overlap of 0.35 eV, against an overlap of 0.36 eV without spin–orbit coupling. A narrow gap or an overlap can change much with the method, and these results with it.", "The sums count the calculated bands' states within 1.2 eV of the band edges, with BoltzTraP2's limit on the Fermi function's argument (fd._FD_XMAX) set to 60. For the second set, our script finds the mean squared velocity at each energy in bins of 0.005 meV, on up to eight randomly shifted k-meshes.", "BoltzTraP2 interpolated the bands from 1,836 k-points that symmetry leaves distinct, and misses further points near the edges by about 2 meV. The crystal's lattice planes lie up to 23.4 Å apart, so each k-point near a band edge was put on a line of 16 across the zone, at right angles to those planes. As a check, the sums were repeated with lines of half as many, and with a Fourier series that is smoother from one line to the next, and on a coarser mesh of the interpolated bands, each time with other random shifts. That changes the given tables of Seebeck coefficients and conductivities by 2% or less, with a coefficient's size taken as at least 86 μV/K and at most 500.", "If the real crystal has a gap, even HSE06 may leave it too narrow or closed, since the structure was relaxed without one, which can move the bonds that set it.", "The undoped values hang on the overlap, and the coefficient above all on the assumption that electrons and holes have the same relaxation time.", "The highest power factor is sought among the dopings of 10¹⁷ to 10²¹ per cm³ that give the coefficient the carriers' own sign, and leave the Fermi level within 0.5 eV of the overlap. At 300, 600 and 900 K it is still rising at one of those limits. At 300, 600 and 900 K its coefficient is under 100 μV/K in size, so the carriers' own conduction of heat would leave a poor thermoelectric.", "The remaining notes are on the crystal's structure and ground state.", "The ground state's bands, in r²SCAN, touch or overlap only slightly, and that functional can close a real gap."]}, "run_times": {"this_property": ["r²SCAN+SOC single point with band energies, 9 runs (16 atoms, 392 k-points): from 57 s (bands at 40 k-points) to 9.8 min (bands at 245 k-points) on 16 vCPUs, summing to 48 min.", "BoltzTraP2, band interpolation and Boltzmann transport, 4 runs (16 atoms, 16 bands): from 1.9 min to 3.0 min (both of those: 1,836 irreducible k-points) on 4 vCPUs (AMD EPYC), summing to 10 min.", "Together these used 14 vCPU-hours."]}}